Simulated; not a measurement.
{"formula": "K6CoSe4", "space_group": "P6_3mc", "property": "orbital make-up of the electronic states", "method": {"name": "r²SCAN+rVV10, with Löwdin's projections of the states", "program": "our DFT code", "known_error": "In our tests on 61 crystals, our DFT code and VASP agreed within 0.05 eV on a centre and 1 point on a share nine times in ten, but another choice of orbitals often changes a share by 10 to 60% of itself, and typically moves a centre by 0.1 eV, or by 0.3 for an early metal's d and 0.7 for a metal's p."}, "notes": ["Our DFT code projects the states on free atoms' orbitals, made orthogonal by Löwdin's method, and our own script averages over energy, so counts and shares are approximate.", "A shell's centre is the mean energy of the middle 80% of its filled states, over all its element's atoms, and its marks are the means around their 10% and 90% points. Its count includes its share of the bonds, so a formally empty shell has one too.", "Energies are from the valence-band top, and states are counted down to −12 eV, or −17 for K 3p and Se 4p. A shell may have gaps between its marks, so its centre is a mean and needn't be a level. Weight in a distant band can pull a mark far out, and the centre too.", "The shares of the highest filled and the lowest empty state are means over any states that are degenerate with them. Those within 0.3 eV can differ, since a flatter band nearby can outweigh that state.", "The rest of the states lies in shells that aren't named, such as most elements' outer s, or in no orbital, as between the atoms. At the lowest empty state it is so large that the named shells are a poor description. Most metals' empty p shells aren't projected on, so their neighbours' counts and shares take in part of that weight.", "These states are calculated without spin–orbit coupling, which would split Se 4p.", "The remaining notes are on the crystal's structure and ground state.", "Without a U, the gap in r²SCAN+rVV10 of a compound with moments on an open d shell can be several times too narrow.", "r²SCAN+rVV10 can choose the wrong magnetic order, or give one to a crystal that really has none."], "values": {"filled_shells": {"K 3p": {"electrons_per_atom": 6.0, "centre_eV": -13.97, "lower_mark_eV": -14.2, "upper_mark_eV": -13.7}, "Co 3d": {"electrons_per_atom": 7.5, "centre_eV": -2.11, "lower_mark_eV": -3.5, "upper_mark_eV": -0.1}, "Se 4p": {"electrons_per_atom": 5.3, "centre_eV": -1.44, "lower_mark_eV": -2.8, "upper_mark_eV": -0.6}}, "shares_within_0.3_eV_of_the_valence_band_top_percent": {"Co 3d": 65, "Se 4p": 31, "the rest": 4}, "shares_within_0.3_eV_of_the_conduction_band_bottom_percent": {"Co 3d": 66, "Se 4p": 11, "the rest": 24}, "shares_of_the_highest_filled_state_percent": {"Co 3d": 65, "Se 4p": 33, "the rest": 3}, "shares_of_the_lowest_empty_state_percent": {"Se 4p": 2, "the rest": 98}}, "structure": {"cell": {"a": 10.106, "c": 7.803}, "sites": [["K", "6c", 0.147, 0.853, 0], ["K", "6c", 0.4736, 0.5264, 0.3174], ["Co", "2b", "1/3", "2/3", 0.7021], ["Se", "2b", "1/3", "2/3", 0.0201], ["Se", "6c", 0.198, 0.802, 0.6028]], "relaxed_in": "r²SCAN+rVV10", "starting_structure": "a calculated one from the Materials Project"}, "ground_state": {"method": "r²SCAN+rVV10", "program": "our DFT code", "energy_above_hull_meV_per_atom": 0, "magnetic_order": "antiferromagnetic"}, "notes_on_the_results": {"notes": ["The highest energy at which K 3p holds most of the states is −13.66 eV, and the next band begins 1.75 eV above that."]}, "run_times": {"this_property": ["Our DFT code, r²SCAN+rVV10 single point with density of states (22 atoms, 36 k-points, 7×7×7 k-mesh for the density of states, spin-polarised): 3.6 min on 16 vCPUs (AMD EPYC)."]}}